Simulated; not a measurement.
{"formula": "Sr3CrSb2O9", "space_group": "P-3m1", "property": "band gap", "method": {"name": "HSE06, without phonons or spin–orbit coupling", "program": "dft", "known_error": "In our tests HSE06 left no gap in two magnets that are measured to have one of about 1 eV or more."}, "notes": ["The calculation keeps the crystal's symmetry, so it could miss a gap that needs orbitals or charges to order, or atoms to pair.", "The remaining notes are on the crystal's structure and ground state.", "r²SCAN+U can choose the wrong magnetic order, or give one to a crystal that really has none."], "caution": "Some of these results are doubtful; see the notes after them.", "values": {"band_gap_eV": 0.0, "sizes_of_the_largest_moments_within_atomic_spheres_μB": {"Cr": 2.63}}, "structure": {"cell": {"a": 5.681, "c": 6.974}, "sites": [["Sr", "1a", 0, 0, 0], ["Sr", "2d", "1/3", "2/3", 0.3426], ["Cr", "1b", 0, 0, 0.5], ["Sb", "2d", "1/3", "2/3", 0.8247], ["O", "3e", 0.5, 0, 0], ["O", "6i", 0.1665, 0.8335, 0.6667]], "relaxed_in": "r²SCAN+U (U = 1 eV on Cr)", "starting_structure": "a calculated one from the Alexandria database"}, "ground_state": {"method": "r²SCAN+U", "program": "dft", "energy_above_hull_meV_per_atom": 93, "band_gap_eV": 0.0, "band_gap_with_spin_orbit_eV": 0.0, "magnetic_order": "ferromagnetic"}, "notes_on_the_results": {"notes": ["Those differ slightly, which adds to the error of any difference between the runs, and can by itself fail a check.", "Neither spin has a gap at the Fermi level in HSE06.", "The remaining notes are on the crystal's structure and ground state.", "The ground state's Fermi level lies about 1.4 eV above a gap of about 0.6 eV, with 1 electron between them for every 15 atoms.", "The crystal comes out as a metal with its U, which suits insulators: a U favours moments, and an order of charges or orbitals that would open a gap can be missed."]}, "run_times": {"this_property": ["HSE06 single point with band energies, 2 runs (15 atoms, 100 k-points, bands at 5 k-points, spin-polarised): 89 to 90 s each on 16 vCPUs (AMD EPYC).", "PBEsol+U single point, 4 runs (15 atoms, 18 k-points, spin-polarised): 7 to 11 s each on 4 vCPUs (AMD EPYC), summing to 37 s.", "PBEsol+U search for the lowest filling of the orbitals (15 atoms, 18 k-points, spin-polarised, light settings): 45 s on 4 vCPUs (AMD EPYC).", "PBEsol+U single point, 2 runs (15 atoms, 18 k-points, spin-polarised): 10 s each on 4 vCPUs (AMD EPYC).", "Together these used 55 vCPU-minutes."]}}